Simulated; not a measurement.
{"formula": "Ba3Zr2TiO9", "space_group": "P-3m1", "property": "band gap", "method": {"name": "HSE06, without phonons or spin–orbit coupling, but for the values that name the coupling", "program": "dft"}, "notes": ["HSE06's band edges were sought on its k-mesh, at points where the ground state's bands lie at or near their edges, and where its own levels pointed to a narrower gap. So a place that symmetry doesn't fix is usually taken from those bands, and is only rough.", "Coordinates of k are in the reciprocal axes of the conventional cell."], "values": {"band_gap_eV": 4.06, "gap_type": "indirect", "valence_top_at": "A", "conduction_bottom_at": "Γ", "least_direct_gap_eV": 4.25, "least_direct_gap_at": "near k = (0.02, 0.11, 0.19)", "band_gap_with_spin_orbit_eV": 4.04}, "structure": {"cell": {"a": 5.841, "c": 7.16}, "sites": [["Ba", "1a", 0, 0, 0], ["Ba", "2d", "1/3", "2/3", 0.3361], ["Zr", "2d", "1/3", "2/3", 0.8273], ["Ti", "1b", 0, 0, 0.5], ["O", "3e", 0.5, 0, 0], ["O", "6i", 0.1612, 0.8388, 0.6597]], "relaxed_in": "r²SCAN", "starting_structure": "a calculated one from the Alexandria database"}, "ground_state": {"method": "r²SCAN", "program": "dft", "energy_above_hull_meV_per_atom": 3, "band_gap_eV": 3.0, "magnetic_order": "none"}, "notes_on_the_results": {"notes": ["The gap with spin–orbit coupling is HSE06's, less the 0.02 eV that the coupling takes from the gap in r²SCAN on this structure."], "on_the_method": {"known_error": "In our tests on 35 oxides of early transition metals to which it gave over 4 eV, HSE06's gap was always wider than the measured one, mostly an edge of absorption, by 1.0 eV on average."}}, "run_times": {"this_property": ["HSE06 single point with band energies (15 atoms, 36 k-points, bands at 3 k-points): 19 s on 16 vCPUs (AMD EPYC).", "r²SCAN+SOC single point with band energies (15 atoms, 4×4×4 k-mesh, with a search for the band edges over many further k-points): 12 s on 16 vCPUs (AMD EPYC).", "Together these used 8.3 vCPU-minutes.", "Of these, the runs added for a study of the band edges with spin–orbit coupling (methods run: r²SCAN+SOC) used 3.2 vCPU-minutes.", "A calculation may also rest on runs that weren't added for it."]}}